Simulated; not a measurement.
{"formula": "Hf2Ti2Al3", "space_group": "P6/mmm", "property": "relaxed structure and formation energy", "method": {"name": "r²SCAN", "program": "dft", "known_error": "On alloys and other crystals with few anions or none in our tests, it missed measured formation enthalpies by 0.05 eV per atom and volumes by 1.5% on average. Its competing phases and elements may have used any of our builds. Put on one zero, their energies agreed within 0.13 meV per atom in nine of ten, but about one magnetic run in fifty ended in another state."}, "notes": ["A learned potential took the relaxation's first steps, and DFT finished it. No distortion of lower symmetry was looked for, except any that an order of spins or orbitals brings, so the crystal may be unstable against one.", "The values with spin–orbit coupling rest on a further run, with no atom moved. All the others leave it out.", "The hull is built from a list of measured and predicted phases of these elements, in the same method. Most of those were relaxed by a learned potential and then loosely by DFT, which in a few left the potential's cell as it was.", "In our tests the cohesive energies of 22 transition metals missed by 0.4 eV per atom on average, and a compound carries its elements' errors in proportion.", "The states at the Fermi level are averaged over about 0.1 eV.", "The formation energy is relative to hcp Hf, ω-Ti (lower in r²SCAN than its usual form) and fcc Al.", "Our list of phases has no other structure of this formula, so none was compared."], "structure": {"cell": {"a": 5.247, "c": 5.158}, "sites": [["Hf", "2c", "1/3", "2/3", 0], ["Ti", "2e", 0, 0, 0.2332], ["Al", "3g", 0.5, 0, 0.5]], "relaxed_in": "r²SCAN", "before_relaxation": {"source": "a guess, made by putting other elements into another crystal's structure, and relaxing or resizing it with learned potentials", "space_group": "P6/mmm", "cell": {"a": 5.249, "c": 5.141}, "sites": [["Hf", "2c", "1/3", "2/3", 0], ["Ti", "2e", 0, 0, 0.2277], ["Al", "3g", 0.5, 0, 0.5]]}}, "values": {"formation_energy_eV_per_atom": -0.457, "energy_above_hull_meV_per_atom": 0, "cohesive_energy_eV_per_atom": 5.15, "band_gap_eV": 0.0, "states_at_fermi_level_per_eV_per_atom": 0.43, "unenhanced_sommerfeld_coefficient_mJ_per_K2_per_mol_of_atoms": 1.01, "density_g_per_cm3": 7.21, "volume_Å3_per_atom": 17.57, "magnetic_order": "none", "formation_energy_with_spin_orbit_eV_per_atom": -0.457, "band_gap_with_spin_orbit_eV": 0.0, "states_at_fermi_level_with_spin_orbit_per_eV_per_atom": 0.43, "dimensions_of_bonding": 3, "is_polar": false, "nearest_neighbours_Å": {"Ti–Ti": 2.41, "Al–Al": 2.62, "Hf–Al": 2.99}, "neighbours": {"Hf": "6 Al at 2.99 Å, 3 Hf at 3.03 Å and 6 Ti at 3.26 Å", "Ti": "2 Ti at 2.41 and 2.75 Å, 6 Al at 2.96 Å and 6 Hf at 3.26 Å", "Al": "4 Al at 2.62 Å, 4 Ti at 2.96 Å and 4 Hf at 2.99 Å [icosahedron]"}, "lowest_mixture_of_other_formulas": [{"formula": "Hf4Al3", "space_group": "P6/mmm", "share_of_atoms": 0.5, "formation_energy_eV_per_atom": -0.446, "structure_is_from": "the Materials Project"}, {"formula": "TiAl", "space_group": "P4/mmm", "share_of_atoms": 0.357, "formation_energy_eV_per_atom": -0.444, "structure_is_from": "the Materials Project"}, {"formula": "Ti3Al", "space_group": "P6_3/mmc", "share_of_atoms": 0.143, "formation_energy_eV_per_atom": -0.296, "structure_is_from": "the Materials Project"}], "energy_above_that_mixture_meV_per_atom": -33}, "notes_on_the_results": {"notes": ["The relaxed crystal is itself among the listed phases, one built by analogy with a form of Hf₂Zr₂Al₃.", "No lower state came from starting with parallel or opposed spins."]}, "run_times": {"relaxation_and_ground_state": ["The learned potential PET-MAD, first guess at the structure, which DFT may not use (7 atoms): 9 s on 4 vCPUs (Intel Xeon).", "r²SCAN single point, 12 runs: from 6 s (7 atoms, 7×7×7 k-mesh, light settings) to 42 s (14 atoms, 196 k-points, spin-polarised, light settings) on 4 vCPUs (AMD EPYC), summing to 3.0 min.", "r²SCAN single point, 2 runs (14 atoms, spin-polarised, light settings): 15 s (168 k-points) and 17 s (192 k-points) on 16 vCPUs (AMD EPYC).", "r²SCAN relaxation (7 atoms, 392 k-points, 6 steps): 15 s on 4 vCPUs (AMD EPYC).", "r²SCAN relaxation (7 atoms, 10×10×10 k-mesh, 5 steps): 11 s on 16 vCPUs (AMD EPYC).", "r²SCAN single point with band energies (7 atoms, 8×8×8 k-mesh, bands at 171 k-points): 18 s on 4 vCPUs (AMD EPYC).", "r²SCAN single point with density of states (7 atoms, 6×6×6 k-mesh, 12×12×12 k-mesh for the density of states): 12 s on 4 vCPUs (AMD EPYC).", "r²SCAN+SOC single point with density of states (7 atoms, 6×6×6 k-mesh, 12×12×12 k-mesh for the density of states): 14 s on 16 vCPUs (Intel Xeon).", "Together these used 31 vCPU-minutes."]}}